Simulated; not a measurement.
{"formula": "Ca4AuSn3", "space_group": "Pmm2", "property": "plasma frequency and Fermi velocity", "method": {"name": "r²SCAN", "program": "The DFT code and BoltzTraP2 26.3.1", "known_error": "In our tests on 28 metals, its plasma frequencies missed the measured ones by 13% in the median and were mostly too high, most of all in the magnets Fe and FeSn, at 1.7 and 2.6 times the measured."}, "notes": ["BoltzTraP2 interpolated the bands from 403 irreducible k-points. The sums over the Fermi surface are at 300 K, without spin–orbit coupling. The plasma frequency is Drude's, unscreened. All electrons are taken to have one mean free path λ, which isn't calculated. Correlations that make electrons heavier are left out."], "values": {"plasma_frequency_eV": 2.59, "rms_fermi_velocity_1e5_m_per_s": 3.6, "resistivity_times_mean_free_path_1e-16_ohm_m2": 29.2, "lowest_plasma_frequency_eV": 1.37, "highest_plasma_frequency_eV": 3.46, "resistivity_times_mean_free_path_along_best_axis_1e-16_ohm_m2": 17.1, "resistivity_times_mean_free_path_along_worst_axis_1e-16_ohm_m2": 83.2}, "structure": {"cell": {"a": 4.409, "b": 4.679, "c": 11.381}, "sites": [["Ca", "1a", 0, 0, 0], ["Ca", "1b", 0, 0.5, 0.4765], ["Ca", "1c", 0.5, 0, 0.7082], ["Ca", "1d", 0.5, 0.5, 0.2147], ["Au", "1a", 0, 0, 0.2697], ["Sn", "1b", 0, 0.5, 0.7656], ["Sn", "1c", 0.5, 0, 0.4226], ["Sn", "1d", 0.5, 0.5, 0.9305]], "relaxed_in": "r²SCAN", "starting_structure": "a calculated one from the Alexandria database"}, "ground_state": {"method": "r²SCAN", "program": "dft", "energy_above_hull_meV_per_atom": 52, "magnetic_order": "none"}, "notes_on_the_results": {"notes": ["The plasma frequency is 3.46 eV along a, 2.52 along b and 1.37 along c, with a root mean square of 2.59. On their own k-mesh, these sums have 0.58 states per eV and atom at the Fermi level.", "The resistivity times λ is 17.1 × 10⁻¹⁶ Ω m² along a, 31.3 along b and 83.2 along c, with a harmonic mean of 29.2."]}, "run_times": {"this_property": ["r²SCAN single point with band energies (8 atoms, 196 k-points, bands at 64 k-points): 38 s on 4 vCPUs (Intel Xeon).", "r²SCAN single point with band energies, 4 runs (8 atoms, 196 k-points): from 16 s (bands at 403 k-points) to 21 s (bands at 320 k-points) on 16 vCPUs (Intel Xeon), summing to 73 s.", "BoltzTraP2, band interpolation and Boltzmann transport, 3 runs (8 atoms): from 4 s (5 bands, 168 irreducible k-points) to 5 s (6 bands, 403 irreducible k-points) on 4 vCPUs (AMD EPYC), summing to 14 s.", "Together these used 23 vCPU-minutes."]}}